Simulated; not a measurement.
{"material": "amorphous Si₀.₆Hf₀.₄O₂ on monolayer WS₂", "family": "amorphous insulators on monolayer channels", "design": {"channel": "WS2", "host": "Si", "guest": "Hf", "share": 0.4, "nitrogen": 0}, "what": "one periodic stack of amorphous Si₀.₆Hf₀.₄O₂ and monolayer WS₂, with two interfaces", "formula": "Hf16W12H8O84S24Si24", "method": "A stack is periodic, with one perfect trigonal prismatic sheet of 12 formula units between the two faces of a film of the insulator. The film was melted and quenched alone by the learned potential PET-MAD, with every mass set to 25 u, and four hydrogens on each face, which extra anions balance (two H₂O in an oxide). Restraints kept it within 21 Å, the anions apart, and each hydrogen on an anion near its face. That potential, with D3's dispersion, laid the sheet on the film and set the stack's height. Then r²SCAN+rVV10 relaxed its atoms for up to about eight steps at Γ, and r²SCAN at one other k-point lined up the sheet and the film's middle by the potentials at their atoms. The insulator's edges are medians over 6 cells of the glass alone, which PET-MAD quenched and r²SCAN relaxed. They are from PBE0 with 1/ε∞ of exact exchange, in one snapshot of PET-MAD's zero-point and 300 K vibrations. The sheet is cut from the 2H crystal, as r²SCAN+rVV10 relaxes that. Its edges are the free sheet's in HSE06, each moved as spin–orbit coupling moves r²SCAN's. The code is our DFT code, but for the crystal, the spin–orbit shifts and the glass's ε∞, which are VASP's.", "check_against_measurements": {"summary": "This method failed its check, against 20 barriers for holes by photoemission on MoS₂ and WS₂ of one or more layers. A change of insulator was 1.31 eV off (root mean square), where 0.5 was allowed and predicting no change gives 1.28. The values were 1.0 eV off, and the worst, one each of TiO₂ and ZnO, 2.5 eV. Three changes of channel on silica were 0.95 eV off, against 0.57. Six conduction edges by internal photoemission were from 0.4 eV too low to 1.4 eV too high. These figures are from before hydrogen was tethered to the anions in the melt. The channel's gap, which the barrier for electrons subtracts, is unchecked, as are the density, the permittivity and the bonds.", "properties": {}}, "caveats": ["The barriers rest on the dipoles of the film's faces, which the potential and the assumed amount of hydrogen set, and the standard errors leave that out. The potential feels no long-range field, and nothing keeps a film unpolarised. So a stack's barriers are for the film's middle, between faces whose own can differ by 2 eV. An insulator that is grown on a sheet may meet it quite differently, and its screening of the sheet's gap isn't included.", "A stack has a gap if r²SCAN gives it over 0.3 eV at its one k-point. The others are averaged in, and the mean is unsound if they are the majority.", "By our own rule, a cell is partly crystallised if its cations' strongest Bragg peak is over half a perfect crystal's. Glassy ones have 0.15 to 0.4 of it, and some lie between.", "The hybrid's gaps of these glasses can miss those of real films by about 2 eV either way. Silica's is 9.9 eV against a measured 8.9 (Afanas'ev and Stesmans, 2000).", "The quick quench leaves defects in some films, such as molecules of water, or silicon with under four anions."], "against_photoemission": "This very pair wasn't compared. In the check's SiO₂ on monolayer WS₂, the barrier for holes is 0.97 eV above one group's measured value. In the check's SiO₂ on multilayer WS₂, the insulator's conduction edge over the channel's valence edge is 0.59 eV above one group's measured value, and the barrier for holes is 0.85 eV above one group's measured value. This design may miss by another amount.", "this_stack": {"electron_barrier_ev": 2.488, "hole_barrier_ev": 3.403, "r2scan_gap_at_one_k_point_ev": 2.478}, "mean_of_all_stacks": {"electron_barrier_ev": 1.982, "hole_barrier_ev": 3.908, "percent_with_a_gap": 100.0}, "partly_crystallised": false, "strongest_bragg_peak_of_the_cations": 0.188, "closest_pair_across_without_hydrogen": {"atoms": "S–O", "angstrom": 2.94}, "hydrogens_on_no_anion": 0, "oxygens_with_two_or_more_hydrogens": 0, "silicons_with_under_four_anions": 0, "quench_ps": 13.8, "structure_from_learned_potential": {"lattice_angstrom": [[10.97, 0.0, 0.0], [-5.485, 9.5, 0.0], [0.0, 0.0, 27.649]], "sites_fractional": [["W", 0.1552, 0.6594, 0.0557], ["S", 0.8221, 0.3248, 0.9984], ["S", 0.8216, 0.3263, 0.1115], ["W", 0.322, 0.9923, 0.0549], ["S", 0.9901, 0.6582, 0.9981], ["S", 0.9877, 0.6595, 0.1112], ["W", 0.1556, 0.1589, 0.054], ["S", 0.8225, 0.8264, 0.9976], ["S", 0.8223, 0.8256, 0.1106], ["W", 0.3232, 0.493, 0.0547], ["S", 0.9884, 0.1595, 0.9981], ["S", 0.9893, 0.1582, 0.1109], ["W", 0.489, 0.8257, 0.0553], ["S", 0.1548, 0.4921, 0.0], ["S", 0.1566, 0.4925, 0.1117], ["W", 0.4895, 0.3262, 0.0539], ["S", 0.1565, 0.9923, 0.9977], ["S", 0.1547, 0.9923, 0.1104], ["W", 0.6556, 0.659, 0.054], ["S", 0.3223, 0.3264, 0.9975], ["S", 0.3232, 0.3263, 0.1099], ["W", 0.8223, 0.9923, 0.0546], ["S", 0.4881, 0.6601, 0.998], ["S", 0.4897, 0.6588, 0.111], ["W", 0.656, 0.1592, 0.0549], ["S", 0.3216, 0.8249, 0.9998], ["S", 0.3226, 0.8268, 0.112], ["W", 0.8225, 0.4922, 0.0544], ["S", 0.4894, 0.158, 0.9982], ["S", 0.4885, 0.1604, 0.111], ["W", 0.9888, 0.8253, 0.0541], ["S", 0.6566, 0.4923, 0.9976], ["S", 0.6553, 0.4925, 0.1106], ["W", 0.9879, 0.325, 0.0554], ["S", 0.6553, 0.9919, 0.9989], ["S", 0.6564, 0.9929, 0.1115], ["O", 0.9997, 0.4769, 0.249], ["O", 0.4448, 0.0292, 0.573], ["O", 0.4943, 0.4378, 0.6581], ["Si", 0.2156, 0.5014, 0.7019], ["O", 0.2936, 0.8805, 0.7423], ["Hf", 0.5001, 0.2323, 0.8028], ["O", 0.7996, 0.2578, 0.5356], ["O", 0.9986, 0.8947, 0.5191], ["O", 0.2493, 0.9063, 0.3581], ["Hf", 0.7339, 0.0324, 0.8496], ["O", 0.0543, 0.9227, 0.2854], ["O", 0.7867, 0.2061, 0.6934], ["O", 0.1451, 0.1116, 0.3718], ["O", 0.1001, 0.5058, 0.541], ["O", 0.7258, 0.3184, 0.6171], ["O", 0.4861, 0.1423, 0.7399], ["Si", 0.8581, 0.7892, 0.4152], ["O", 0.235, 0.2485, 0.2916], ["Si", 0.0109, 0.0253, 0.4859], ["Si", 0.9708, 0.7362, 0.5045], ["Hf", 0.6038, 0.3342, 0.3288], ["Si", 0.8017, 0.1296, 0.502], ["Hf", 0.9154, 0.4503, 0.5687], ["O", 0.9443, 0.226, 0.3593], ["Si", 0.5113, 0.1834, 0.4345], ["O", 0.4388, 0.3747, 0.7793], ["O", 0.699, 0.7267, 0.3938], ["Si", 0.8507, 0.3735, 0.8442], ["O", 0.6597, 0.6571, 0.6025], ["O", 0.6152, 0.0697, 0.8958], ["Si", 0.9326, 0.7851, 0.3106], ["Si", 0.8849, 0.4883, 0.2803], ["O", 0.9192, 0.9459, 0.4376], ["O", 0.8138, 0.934, 0.881], ["O", 0.5484, 0.3767, 0.5716], ["Hf", 0.2269, 0.0512, 0.3239], ["O", 0.0118, 0.4672, 0.4317], ["O", 0.607, 0.7203, 0.6933], ["O", 0.811, 0.9249, 0.597], ["O", 0.4463, 0.0183, 0.4252], ["O", 0.6894, 0.3147, 0.8273], ["Si", 0.83, 0.3505, 0.6647], ["O", 0.5629, 0.2259, 0.4887], ["O", 0.879, 0.2405, 0.8568], ["Hf", 0.3241, 0.6754, 0.8527], ["O", 0.427, 0.9646, 0.6608], ["O", 0.1923, 0.4757, 0.3245], ["O", 0.2546, 0.5042, 0.6454], ["O", 0.7181, 0.408, 0.2579], ["O", 0.8299, 0.4607, 0.7024], ["O", 0.3517, 0.7483, 0.2697], ["Hf", 0.5281, 0.5353, 0.7205], ["O", 0.4779, 0.8024, 0.594], ["Hf", 0.8601, 0.3117, 0.397], ["O", 0.1754, 0.1398, 0.4764], ["O", 0.4008, 0.236, 0.4193], ["O", 0.2371, 0.3603, 0.4165], ["O", 0.4012, 0.3993, 0.4861], ["Hf", 0.1427, 0.2871, 0.3536], ["O", 0.391, 0.2995, 0.8602], ["O", 0.4111, 0.5532, 0.8412], ["O", 0.5876, 0.5004, 0.3377], ["O", 0.8283, 0.9879, 0.6967], ["O", 0.4375, 0.1691, 0.3107], ["O", 0.6014, 0.6734, 0.5058], ["O", 0.8672, 0.6905, 0.4569], ["Hf", 0.5864, 0.2227, 0.5587], ["O", 0.7717, 0.7537, 0.3013], ["Si", 0.2795, 0.3007, 0.236], ["O", 0.4118, 0.5107, 0.5709], ["O", 0.9419, 0.1141, 0.509], ["O", 0.0097, 0.6952, 0.7527], ["Si", 0.8627, 0.6157, 0.7214], ["O", 0.6421, 0.2735, 0.3951], ["Si", 0.4453, 0.9877, 0.7187], ["Hf", 0.0093, 0.2921, 0.785], ["O", 0.1789, 0.3101, 0.8169], ["Si", 0.5352, 0.4931, 0.6034], ["O", 0.1829, 0.1679, 0.2006], ["Si", 0.1677, 0.719, 0.7509], ["Si", 0.495, 0.8205, 0.3016], ["O", 0.8901, 0.4832, 0.8882], ["O", 0.4081, 0.0612, 0.8428], ["Si", 0.7499, 0.06, 0.7209], ["Si", 0.3672, 0.8895, 0.3866], ["O", 0.9502, 0.7888, 0.3691], ["Hf", 0.6494, 0.8237, 0.5571], ["O", 0.6676, 0.9858, 0.5194], ["Si", 0.3957, 0.8949, 0.6078], ["O", 0.4861, 0.9057, 0.3477], ["O", 0.3459, 0.5291, 0.7363], ["O", 0.718, 0.5787, 0.7494], ["O", 0.9534, 0.4316, 0.7972], ["O", 0.2654, 0.4376, 0.2249], ["O", 0.442, 0.3367, 0.2247], ["Si", 0.6409, 0.6673, 0.3398], ["Hf", 0.2726, 0.6001, 0.5849], ["O", 0.7885, 0.1685, 0.4474], ["O", 0.8258, 0.3965, 0.33], ["Hf", 0.1776, 0.6156, 0.465], ["O", 0.1166, 0.7434, 0.4884], ["Si", 0.4646, 0.969, 0.8698], ["Si", 0.444, 0.5461, 0.5109], ["O", 0.3373, 0.6094, 0.5051], ["O", 0.6284, 0.9247, 0.2679], ["O", 0.2404, 0.7601, 0.6], ["O", 0.3456, 0.8327, 0.8972], ["O", 0.2096, 0.6764, 0.8015], ["O", 0.977, 0.4314, 0.6339], ["O", 0.8883, 0.7214, 0.6766], ["Si", 0.2965, 0.2779, 0.4484], ["Hf", 0.7834, 0.8159, 0.6578], ["O", 0.5232, 0.8875, 0.8318], ["Si", 0.3472, 0.3948, 0.823], ["O", 0.8195, 0.1021, 0.7771], ["O", 0.5158, 0.6919, 0.3224], ["O", 0.9393, 0.6511, 0.289], ["O", 0.5814, 0.969, 0.7303], ["O", 0.1648, 0.533, 0.8907], ["O", 0.3021, 0.7413, 0.415], ["O", 0.9, 0.613, 0.5454], ["O", 0.176, 0.6245, 0.708], ["Hf", 0.2054, 0.5492, 0.2628], ["O", 0.0826, 0.3528, 0.7205], ["H", 0.0896, 0.1477, 0.1923], ["H", 0.6827, 0.4405, 0.232], ["H", 0.7113, 0.9172, 0.2727], ["H", 0.4442, 0.2727, 0.2013], ["H", 0.1654, 0.4879, 0.9204], ["H", 0.3379, 0.2499, 0.8883], ["H", 0.9903, 0.5258, 0.8955], ["H", 0.824, 0.8894, 0.9093]]}, "structure_after_r2scan": {"lattice_angstrom": [[10.97, 0.0, 0.0], [-5.485, 9.5, 0.0], [0.0, 0.0, 27.649]], "sites_fractional": [["W", 0.1423, 0.5668, 0.0553], ["S", 0.8091, 0.2341, 0.9973], ["S", 0.8088, 0.2334, 0.1111], ["W", 0.3089, 0.9002, 0.0548], ["S", 0.9772, 0.5678, 0.9983], ["S", 0.975, 0.5671, 0.1117], ["W", 0.1422, 0.067, 0.0541], ["S", 0.8096, 0.7336, 0.9975], ["S", 0.8085, 0.7338, 0.111], ["W", 0.3096, 0.4006, 0.0542], ["S", 0.9754, 0.0671, 0.9972], ["S", 0.975, 0.0661, 0.1108], ["W", 0.4755, 0.7335, 0.0548], ["S", 0.1419, 0.4004, 0.9982], ["S", 0.1421, 0.3986, 0.1112], ["W", 0.4765, 0.2339, 0.0538], ["S", 0.1429, 0.8999, 0.9977], ["S", 0.1422, 0.9014, 0.1114], ["W", 0.6423, 0.5669, 0.0541], ["S", 0.3093, 0.2338, 0.997], ["S", 0.3103, 0.2339, 0.1101], ["W", 0.8087, 0.9003, 0.054], ["S", 0.4757, 0.5678, 0.9975], ["S", 0.4759, 0.5665, 0.1112], ["W", 0.6424, 0.0672, 0.0541], ["S", 0.308, 0.7324, 0.9988], ["S", 0.3093, 0.7337, 0.1121], ["W", 0.8094, 0.4004, 0.0544], ["S", 0.4747, 0.0658, 0.9977], ["S", 0.4764, 0.068, 0.1111], ["W", 0.9761, 0.7341, 0.0546], ["S", 0.6435, 0.4008, 0.9972], ["S", 0.6424, 0.4004, 0.111], ["W", 0.9748, 0.2329, 0.0543], ["S", 0.6413, 0.8999, 0.9974], ["S", 0.6429, 0.9011, 0.1111], ["O", 0.003, 0.5016, 0.2498], ["O", 0.4512, 0.0569, 0.5735], ["O", 0.4971, 0.4654, 0.6588], ["Si", 0.2218, 0.5284, 0.7026], ["O", 0.2992, 0.9043, 0.744], ["Hf", 0.5047, 0.2576, 0.8045], ["O", 0.8009, 0.2804, 0.5358], ["O", 0.9993, 0.9184, 0.5183], ["O", 0.251, 0.9332, 0.3587], ["Hf", 0.7395, 0.0552, 0.8473], ["O", 0.0572, 0.9539, 0.2844], ["O", 0.7923, 0.2357, 0.692], ["O", 0.1485, 0.1393, 0.3733], ["O", 0.1036, 0.5334, 0.5403], ["O", 0.7298, 0.3469, 0.6166], ["O", 0.4867, 0.1667, 0.7414], ["Si", 0.8607, 0.8172, 0.414], ["O", 0.2304, 0.269, 0.2921], ["Si", 0.0122, 0.0502, 0.4857], ["Si", 0.9715, 0.7607, 0.5029], ["Hf", 0.608, 0.3638, 0.3284], ["Si", 0.8026, 0.1536, 0.5014], ["Hf", 0.9187, 0.4758, 0.5673], ["O", 0.9462, 0.2548, 0.3585], ["Si", 0.5141, 0.2108, 0.4341], ["O", 0.4489, 0.4059, 0.7809], ["O", 0.7024, 0.7566, 0.3924], ["Si", 0.858, 0.396, 0.8427], ["O", 0.6641, 0.6827, 0.6027], ["O", 0.6283, 0.0928, 0.8968], ["Si", 0.9351, 0.8136, 0.3091], ["Si", 0.889, 0.5172, 0.2802], ["O", 0.9209, 0.9729, 0.4371], ["O", 0.8311, 0.9607, 0.8718], ["O", 0.5492, 0.4023, 0.5719], ["Hf", 0.2288, 0.0784, 0.3253], ["O", 0.0152, 0.4938, 0.4311], ["O", 0.6141, 0.748, 0.6928], ["O", 0.8118, 0.9508, 0.5953], ["O", 0.4505, 0.0457, 0.4248], ["O", 0.6967, 0.335, 0.8249], ["Si", 0.8357, 0.381, 0.6638], ["O", 0.5661, 0.2531, 0.4885], ["O", 0.8865, 0.2634, 0.8553], ["Hf", 0.3252, 0.7002, 0.8565], ["O", 0.4265, 0.9902, 0.6615], ["O", 0.2006, 0.502, 0.3235], ["O", 0.2602, 0.5344, 0.6458], ["O", 0.7221, 0.4376, 0.2577], ["O", 0.8375, 0.4916, 0.7017], ["O", 0.3517, 0.7725, 0.2689], ["Hf", 0.535, 0.5644, 0.7211], ["O", 0.4814, 0.8303, 0.5946], ["Hf", 0.8619, 0.3391, 0.3967], ["O", 0.177, 0.1641, 0.4766], ["O", 0.4024, 0.2624, 0.4194], ["O", 0.2377, 0.3864, 0.417], ["O", 0.3995, 0.4223, 0.4872], ["Hf", 0.1439, 0.3133, 0.3537], ["O", 0.3984, 0.3264, 0.8614], ["O", 0.415, 0.5805, 0.8438], ["O", 0.5907, 0.5286, 0.3374], ["O", 0.8327, 0.0171, 0.6943], ["O", 0.4394, 0.2002, 0.3103], ["O", 0.6053, 0.6962, 0.5053], ["O", 0.8691, 0.7164, 0.4551], ["Hf", 0.5899, 0.2502, 0.5587], ["O", 0.7742, 0.781, 0.2997], ["Si", 0.2741, 0.318, 0.2361], ["O", 0.4164, 0.54, 0.5713], ["O", 0.9442, 0.1405, 0.5086], ["O", 0.015, 0.7233, 0.7539], ["Si", 0.8699, 0.6457, 0.7217], ["O", 0.6443, 0.3012, 0.3947], ["Si", 0.4482, 0.0135, 0.7195], ["Hf", 0.0173, 0.315, 0.7844], ["O", 0.1876, 0.3378, 0.8171], ["Si", 0.5381, 0.5196, 0.6039], ["O", 0.1659, 0.1818, 0.2037], ["Si", 0.172, 0.7437, 0.7534], ["Si", 0.4953, 0.8466, 0.3006], ["O", 0.8935, 0.505, 0.8865], ["O", 0.4198, 0.0893, 0.8455], ["Si", 0.7552, 0.0893, 0.7193], ["Si", 0.3698, 0.9157, 0.3866], ["O", 0.9537, 0.819, 0.3676], ["Hf", 0.6495, 0.8468, 0.5566], ["O", 0.6693, 0.0074, 0.5177], ["Si", 0.3987, 0.9216, 0.6083], ["O", 0.4863, 0.9316, 0.3468], ["O", 0.3533, 0.5585, 0.7368], ["O", 0.7251, 0.608, 0.7495], ["O", 0.9632, 0.4559, 0.7961], ["O", 0.2678, 0.4586, 0.2243], ["O", 0.4368, 0.3557, 0.2244], ["Si", 0.6441, 0.696, 0.3385], ["Hf", 0.2757, 0.6271, 0.585], ["O", 0.7912, 0.1964, 0.4471], ["O", 0.8303, 0.4292, 0.3307], ["Hf", 0.1809, 0.641, 0.4648], ["O", 0.1178, 0.768, 0.4873], ["Si", 0.4746, 0.9949, 0.8725], ["Si", 0.447, 0.5715, 0.5109], ["O", 0.342, 0.6368, 0.505], ["O", 0.6279, 0.9538, 0.2671], ["O", 0.2434, 0.7872, 0.5995], ["O", 0.3552, 0.8604, 0.9006], ["O", 0.2128, 0.7032, 0.8046], ["O", 0.9822, 0.4616, 0.6326], ["O", 0.8962, 0.7525, 0.677], ["Si", 0.2967, 0.3029, 0.4486], ["Hf", 0.789, 0.8438, 0.6567], ["O", 0.5272, 0.9111, 0.8329], ["Si", 0.3557, 0.4234, 0.8246], ["O", 0.8244, 0.1285, 0.7752], ["O", 0.5186, 0.7196, 0.321], ["O", 0.9443, 0.6809, 0.2876], ["O", 0.5869, 0.9974, 0.7291], ["O", 0.1693, 0.5582, 0.8955], ["O", 0.3054, 0.7674, 0.4149], ["O", 0.8998, 0.6362, 0.5435], ["O", 0.1782, 0.6479, 0.7104], ["Hf", 0.2092, 0.5723, 0.2616], ["O", 0.091, 0.3769, 0.72], ["H", 0.0956, 0.1019, 0.2217], ["H", 0.6887, 0.4684, 0.2306], ["H", 0.7058, 0.9368, 0.2661], ["H", 0.4452, 0.2724, 0.223], ["H", 0.1568, 0.4853, 0.9178], ["H", 0.3475, 0.2767, 0.8899], ["H", 0.9917, 0.5452, 0.8965], ["H", 0.8381, 0.8914, 0.8907]]}, "definitions": "The barrier for holes is the channel's valence edge less the insulator's, and that for electrons is the insulator's conduction edge less the channel's. By our own rule, the glass's valence edge passes over one filled level for every 20 anions, which in oxides usually puts it 0.2 to 0.7 eV under the highest, and with nitrogen can put it further. Its conduction edge passes over up to as many empty levels that are spread over fewer than ten atoms.", "run_times": ["r²SCAN and HSE06 on the channel in our DFT code, 2 runs (3 to 12 atoms): 22 to 28 s each on 16 vCPUs (AMD EPYC, Intel Xeon).", "melt, quench and vibrations of the glass with PET-MAD, 6 runs (105 atoms): 2,410 to 2,754 s each on 4 vCPUs (AMD EPYC).", "r²SCAN relaxation of the glass in our DFT code, 6 runs (105 atoms): 123 to 707 s each on 16 vCPUs (AMD EPYC, Intel Xeon).", "levels of the glass in our DFT code, once with HSE06 and twice with dielectric-dependent PBE0, 6 runs (105 atoms): 325 to 522 s each on 16 vCPUs (AMD EPYC).", "melt and quench of the film with PET-MAD, 16 runs (132 atoms): 745 to 2,670 s each on 4 vCPUs (AMD EPYC, Intel Xeon).", "relaxation of the sheet on the film with PET-MAD and D3, 16 runs (168 atoms): 366 to 956 s each on 4 vCPUs (AMD EPYC, Intel Xeon).", "r²SCAN+rVV10 relaxation of the stack in our DFT code, 16 runs (168 atoms): 78 to 329 s each on 16 vCPUs (AMD EPYC, Intel Xeon)."]}